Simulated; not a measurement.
{"title": "HF breaking the last Si–N back bond of (*N)SiF₃, with MeOH as the proton's relay, on β-Si₃N₄(0001) with 6.0 NH₂ and 6.0 NH per nm² (after 2 HF)", "sort": "cleavage of the last back bond", "process": "chemical etching, by neutral molecules or atoms in a vacuum, with no ions, light or solvent", "equation": "(*N)SiF₃ + HF(g) + MeOH(g) → *NH + CH₃OH(g) + SiF₄(g)", "notation": "A star marks an atom that is bound to the rest of the solid, a dot a dangling bond, and (g) one molecule or atom in the gas.", "surface": "β-Si₃N₄(0001) with 6.0 NH₂ and 6.0 NH per nm². On the reacting Si atom, F took the place of NH₂. The surface had already been through (*N)₂(*NH)SiF + HF(g) → (*N)₂SiF₂···*NH₂. Then came (*N)₂SiF₂ + HF(g) → (*N)SiF₃ + *NH. Each earlier step gave the lowest such product that a search found, whatever its barrier. In the form from which the energies count, the reacting atom also has a dative bond (Si85–N148), which the step's equation leaves out.", "molecules": ["HF, hydrogen fluoride", "MeOH, methanol"], "series": [{"series": "A molecule breaks one of a surface atom's bonds (the etchant: HF; the surface: β-Si₃N₄(0001) with 6.0 NH₂ and 6.0 NH per nm²; the site: 1; the bond: to *N (a back bond); the atom's end groups: F₃; the atom's bonds to the solid: 1; the earlier steps: 2 × HF)", "what_changes": "the proton's relay", "here": "MeOH"}, {"series": "A molecule breaks one of a surface atom's bonds (the etchant: HF; the proton's relay: MeOH; the atom's end groups: F₃; the atom's bonds to the solid: 1; the earlier steps: 2 × HF; the kind of bond: one to the solid)", "what_changes": "the surface and its site", "here": "β-Si₃N₄(0001) with 6.0 NH₂ and 6.0 NH per nm²; site 1; (*N)SiF₃; bond to *N (a back bond)"}, {"series": "A molecule breaks one of a surface atom's bonds (the etchant: HF; the proton's relay: MeOH; the surface: β-Si₃N₄(0001) with 6.0 NH₂ and 6.0 NH per nm²; the site: 1; the atom's end groups at first: F; the kind of bond: one to the solid; the earlier steps' gas: HF)", "what_changes": "the number of earlier steps on that atom", "here": "2, (*N)SiF₃, bond to *N (a back bond)"}], "method": {"slab": "The slab was cut from the bulk crystal, with five atomic planes. Its lowest layers are held at the bulk's places, and their cut bonds are capped with H. Its top was annealed with the learned potential PET-MAD-S 1.6, and r²SCAN+rVV10 then chose among several forms. For this record DFT relaxed all but the 60 held atoms of the slab's 161 (Si₄₅N₆₈H₄₅F₃), in a periodic cell of 13.16 by 13.16 Å at 120° (1.50 nm²) that is 27.5 Å high. The cell's sides and the held atoms' places were set beforehand, with our DFT code, another plane-wave PAW code.", "dft": "Plane-wave PAW DFT in VASP 6.6.1, with a cutoff of 500 eV, the Γ point alone, Gaussian smearing of 0.01 eV and a dipole correction. Each gas is one molecule in a box, at the same cutoff. The PAW datasets are VASP's C_GW_new, F_GW_new, H_GW, N_GW_new, O_GW_new and Si, whose projectors are applied in real space on slabs. Structures were converged on r²SCAN+rVV10's own forces, to 0.03 eV/Å unless a doubt says otherwise, by our optimiser, in which a learned potential only chooses the next point. Each energy is then a single point from a fresh start, with its total moment held at a whole number. Where a closed shell on a slab had orbitals that polarise easily, or a narrow gap, a start with opposed moments was tried too, and a triplet if that won, if the gap was narrow or, in r²SCAN+rVV10, if one atom had filled and empty levels close together. A molecule with a small gap was tried at other total moments. Other methods began from r²SCAN+rVV10's moments, and on a slab kept an open shell's total. The lowest state is given, and that search can miss a lower one. The values in HSE06-D3(BJ), rev-vdW-DF2 and RPBE are such single points on r²SCAN+rVV10's structures, and not those methods' own minima or saddles. RPBE has no dispersion term, so can put a state that dispersion binds, as it does a large adsorbed molecule, far too high. Short launches in RPBE start each run, seed its spins, and print the charges of r²SCAN+rVV10's orbitals, which they then hold still. Their energies and forces, of which VASP can warn, aren't used. HSE06's exact exchange is on VASP's coarser grid (PRECFOCK = Fast), which by an estimate puts about 1% of such cases off by 0.02 to 0.05 eV, or over 10% of a small value.", "search": "Paths were searched with the potential PET-MAD (PET-MAD-S 1.6, learned from r²SCAN without spin), with D3(BJ) added. From 1 choice of reacting atoms it relaxed 305 poses with the bonds half made, tried to climb from 25 of them to saddles, and drove the bonds from 30 other starts, and found 20 paths, repeats included. One of the lowest paths was then tried in DFT. A path, or another reaction altogether, may exist. Beside those counts, a second search from 27 new starts, with another learned potential, offered DFT no further path. The lowest product was also sought by a second search, from new starts.", "zero_point_terms": "They are harmonic, from the vibrations of 15 atoms at and around the reacting bonds, with all the others held. DFT's are from central differences of 0.03 Å, which soften the turning of an X–H, so that a free H₂'s or HF's reads up to about 200i cm⁻¹. "}, "known_errors": ["Where 17 saddles from the same search were set against experiments, mostly for small molecules on silicon and metals, r²SCAN+rVV10's energy from the gas was off by 0.38 eV on average (70% of their mean size), and too low in 16. Against seven measured activation energies of eliminations from silanes, halodisilanes and germanes in the gas, r²SCAN+rVV10 with zero-point terms was off by 0.18 eV on average (8%), and missed our mark on the changes between like reactions (0.28 eV off, or about 100% of their mean size). On those molecules ωB97M-V (7%) and CCSD(T) (5%) met our marks. The highest step of one atom's removal didn't predict the measured activation energies of eight whole etches of Si and SiO₂, and missed our mark. Three of those, all by halogens or their atoms, had a stage for which no path to a stable product was found, and the other five were off by 0.8 eV on average (about 80%). These checks, and any counts of repeated searches, are from calculations in our DFT code, another code. The quickest 26 of 28 steps that were searched afresh in both codes had the same sort of outcome, though in one a search found only a part of the path. Their r²SCAN+rVV10 barriers and other energies differed by a mean 0.018 eV (under 2%), and by at most 0.05 eV but for two reaction energies (0.13 and 0.28 eV), whose searches probably found different products. The other 2 weren't compared.", "In a random 44 steps with a whole barrier, a harder search from another seed moved that by a mean 0.04 eV (3%), and lowered no highest saddle by over 0.05 eV, but in two it found only a barrier 0.3 or 0.5 eV (5 or 48%) higher. Of eight with a partial or stray path, it lowered one by 1.05 eV (75% of those barriers' mean). Of 11 with no barrier, it gave a saddle in one. ", "Energies are electronic ones, extrapolated to no smearing, with no zero-point, thermal or entropy terms and no spin–orbit coupling. They hold for this slab and coverage, and the slab's size wasn't varied for this case.", "A surface that earlier steps prepared may not be in its lowest form. "], "doubts": ["The crystal's own narrow channels run straight through the slab, to its held back."], "reacting_bonds": {"mechanism_searched": "The reacting Si atom gains F, and the N atom from which it parts gains H. The proton goes by way of MeOH, which takes it and gives up one of its own.", "where_the_product's_search_began": "by a relay", "bonds_to_form": ["Si85–F162", "O165–H163", "N94–H169"], "bonds_to_break": ["F162–H163", "O165–H169", "Si85–N94"]}, "outcome": "No path for this step was found, so the barrier is unknown. The search ended thus: “It reacted in another way first.” The product is the lowest that a separate search with the potential found, relaxed by DFT.", "values": [{"quantity": "barrier", "definition": "No path was found.", "eV": null}, {"quantity": "adsorption energy", "definition": "The energy of the adsorbed complex less that of the reactants apart. It's negative where the gas binds, before it reacts. Only places near the reacting sites were searched.", "eV": {"r²SCAN+rVV10": -1.37, "HSE06-D3(BJ)": -1.21, "rev-vdW-DF2": -1.24, "RPBE": -0.38}, "agreement": "The slab's 3 methods with dispersion agree on the sign, and span 0.16 eV, or 12% of r²SCAN+rVV10's value. RPBE, without dispersion, has the same sign as r²SCAN+rVV10.", "zero_point_term_to_add_eV": {"r²SCAN+rVV10": 0.12}}, {"quantity": "reaction energy", "definition": "The energy of the products apart less that of the reactants apart. It's negative where the step releases energy.", "eV": {"r²SCAN+rVV10": -0.56, "HSE06-D3(BJ)": -0.46, "rev-vdW-DF2": -0.52, "RPBE": -1.06}, "agreement": "The slab's 3 methods with dispersion agree on the sign, and span 0.10 eV, or 18% of r²SCAN+rVV10's value. RPBE, without dispersion, has the same sign as r²SCAN+rVV10.", "zero_point_term_to_add_eV": {"r²SCAN+rVV10": 0.09}}], "notes": ["The search met a form of the surface 0.13 eV below the one that it began from, and energies count from the lower. A state that doesn't share that form may be too high by about as much."], "states": {"about": "All of these are r²SCAN+rVV10's, unless a key names another method. An atom's number is its place in the cell, and a bonded neighbour is any atom within about 1.3 times the sum of the covalent radii, which at a saddle can be a mere contact. Energies count from the surface before the step, with any arriving gas far away. Stiff vibrations are the harmonic ones above 1300 cm⁻¹, of the atoms around the reacting bonds alone. A slab's gap and edges are those of the whole thin slab at its k-points, surface states and underside included, so they aren't the material's own. Where a molecule has no bound empty level, its LUMO is a state of its box. The dipole is the whole cell's, and is positive where its positive end is on top. Bader's charges are from VASP's smooth valence density, in basins that critic2 found, and in tests lay up to 0.23 e from those of our DFT code (about 6% of Si's, and 10% of H's). ", "in_order": [{"state": "the surface before the step", "is": "a minimum", "lengths_Å": {"Si85–N94": 1.74}, "bonded_neighbours_Å": {"Si85": "F157 1.61, F160 1.62, F158 1.64, N94 1.74, N148 2.06", "N94": "Si91 1.72, Si85 1.74, Si88 1.74"}, "bader_charges_e": {"Si85": 3.22, "N94": -2.29}, "gap_eV": {"r²SCAN+rVV10": 4.07, "HSE06-D3(BJ)": 4.6}, "band_edges_from_the_vacuum_eV": {"r²SCAN+rVV10": {"highest_filled": -4.97, "lowest_empty": -0.9}, "HSE06-D3(BJ)": {"highest_filled": -5.58, "lowest_empty": -0.98}}, "dipole_e_Å": 0.16}, {"state": "the first arriving gas", "is": "a molecule of HF", "lengths_Å": {"F162–H163": 0.92}, "stiff_vibrations_per_cm": [4055], "bonded_neighbours_Å": {"F162": "H163 0.92", "H163": "F162 0.92"}, "bader_charges_e": {"F162": -0.77, "H163": 0.77}, "homo_lumo_gap_eV": {"r²SCAN+rVV10": 9.72, "HSE06-D3(BJ)": 10.73}}, {"state": "the second arriving gas", "is": "a molecule of CH₄O", "lengths_Å": {"O165–H169": 0.96}, "stiff_vibrations_per_cm": [1369, 1464, 1487, 1501, 2985, 3039, 3116, 3801], "bonded_neighbours_Å": {"O165": "H169 0.96, C164 1.42", "H169": "O165 0.96"}, "bader_charges_e": {"O165": -1.17, "H169": 0.61}, "homo_lumo_gap_eV": {"r²SCAN+rVV10": 6.37, "HSE06-D3(BJ)": 7.04}}, {"state": "the adsorbed complex", "is": "a minimum off the path, the lowest that was found with the gas whole, which may lie at another site", "energy_eV": -1.37, "lengths_Å": {"O165–H163": 1.42, "F162–H163": 1.01, "O165–H169": 1.03, "H169–N139": 1.61, "F162–H151": 1.89}, "bonded_neighbours_Å": {"N139": "H145 1.02, H143 1.02, Si88 1.77", "H151": "N148 1.03", "F162": "H163 1.01", "H163": "F162 1.01", "O165": "H169 1.03, C164 1.42", "H169": "O165 1.03"}, "bader_charges_e": {"N139": -1.63, "H151": 0.53, "F162": -0.81, "H163": 0.75, "O165": -1.24, "H169": 0.65, "sum over the atoms from the gas": -0.08}, "gap_eV": {"r²SCAN+rVV10": 4.13, "HSE06-D3(BJ)": 4.67}, "dipole_e_Å": 0.07}, {"state": "the surface after the step", "is": "a minimum", "lengths_Å": {"N94–H169": 1.01}, "stiff_vibrations_per_cm": [3592], "bonded_neighbours_Å": {"N94": "H169 1.01, Si91 1.71, Si88 1.72", "H169": "N94 1.01"}, "bader_charges_e": {"N94": -1.99, "H169": 0.44}, "gap_eV": {"r²SCAN+rVV10": 3.73, "HSE06-D3(BJ)": 4.17}, "band_edges_from_the_vacuum_eV": {"r²SCAN+rVV10": {"highest_filled": -4.28, "lowest_empty": -0.55}, "HSE06-D3(BJ)": {"highest_filled": -4.9, "lowest_empty": -0.73}}, "dipole_e_Å": 0.73}, {"state": "the first leaving gas", "is": "a molecule of CH₄O", "lengths_Å": {"O165–H163": 0.96}, "stiff_vibrations_per_cm": [1366, 1466, 1487, 1501, 2983, 3037, 3113, 3799], "bonded_neighbours_Å": {"H163": "O165 0.96", "O165": "H163 0.96, C164 1.42"}, "bader_charges_e": {"H163": 0.6, "O165": -1.16}, "homo_lumo_gap_eV": {"r²SCAN+rVV10": 6.37, "HSE06-D3(BJ)": 7.05}}, {"state": "the second leaving gas", "is": "a molecule of SiF₄", "lengths_Å": {"Si85–F162": 1.56}, "bonded_neighbours_Å": {"Si85": "F160 1.56, F158 1.56, F157 1.56, F162 1.56", "F162": "Si85 1.56"}, "bader_charges_e": {"Si85": 3.3, "F162": -0.82}, "homo_lumo_gap_eV": {"r²SCAN+rVV10": 10.5, "HSE06-D3(BJ)": 11.51}}]}, "structures": {"about": "Positions in Å of the reacting groups and the atoms that hold them, with the vacuum along +z. The minima and saddles are r²SCAN+rVV10's. The slab is periodic in its plane, so two bonded atoms may be printed a cell apart.", "the surface before the step": "Si85 1.72 3.56 15.06; Si88 3.98 4.02 13.10; Si91 1.18 5.15 12.97; N94 2.28 3.92 13.46; N148 0.28 4.92 14.50; F157 0.53 2.61 15.58; F158 2.89 2.45 15.41; F160 2.14 4.60 16.23", "the surface after the step": "Si88 3.96 4.05 13.06; Si91 1.14 5.20 13.05; N94 2.27 3.95 13.35; N148 0.11 5.10 14.43; H169 1.90 3.04 13.60"}, "run_times": ["r²SCAN+rVV10 relaxation in VASP, with the learned potential PET-MAD choosing the steps (157 atoms): 914 s on 16 vCPUs (AMD EPYC).", "r²SCAN+rVV10 single point in VASP, after a rough start in RPBE, 25 runs (157 to 169 atoms): 238 to 4,466 s each on 32 vCPUs (AMD EPYC, Intel Xeon).", "search for the lowest product with the learned potential PET-MAD and D3(BJ), 5 runs (159 to 169 atoms): 528 to 945 s each on 16 vCPUs (AMD EPYC, Intel Xeon).", "r²SCAN+rVV10 relaxation in VASP, with the learned potential PET-MAD choosing the steps, 24 runs (157 to 169 atoms): 294 to 1,237 s each on 32 vCPUs (AMD EPYC, Intel Xeon).", "r²SCAN+rVV10 relaxation of a molecule in VASP, with the learned potential PET-MAD choosing the steps, 6 runs (2 to 6 atoms): 112 to 184 s each on 8 vCPUs (AMD EPYC, Intel Xeon).", "r²SCAN+rVV10 single point of a molecule in VASP, after a rough start in RPBE, 6 runs (2 to 6 atoms): 82 to 156 s each on 8 vCPUs (AMD EPYC, Intel Xeon).", "relaxations with the learned potential PET-MAD and D3(BJ) (161 atoms): 590 s on 8 vCPUs (Intel Xeon).", "search for the step's paths with the learned potential PET-MAD and D3(BJ), 2 runs (169 atoms): 9,844 to 13,294 s each on 16 vCPUs (AMD EPYC).", "starts for a second search with the learned potential PET-MAD and D3(BJ), 2 runs (169 atoms): 412 to 447 s each on 8 vCPUs (AMD EPYC, Intel Xeon).", "searches for saddles and their ends with a learned potential, and not DFT, 2 runs (169 atoms): 87 to 188 s each on one shared H100.", "r²SCAN+rVV10 search for saddles and their ends in VASP, with the learned potential PET-MAD choosing the steps, 2 runs (169 atoms): 14,834 to 15,517 s each on 32 vCPUs (AMD EPYC).", "first guesses at the step's saddles with the learned potential PET-MAD and D3(BJ) (163 atoms): 390 s on 16 vCPUs (AMD EPYC).", "relaxations with a learned potential, and not DFT (158 atoms): 35 s on one shared H100.", "checks of the proposed structures with the learned potential PET-MAD and D3(BJ) (163 atoms): 65 s on 8 vCPUs (AMD EPYC).", "rev-vdW-DF2 single point of a molecule in VASP, after a rough start in RPBE, 4 runs (2 to 6 atoms): 32 to 47 s each on 8 vCPUs (AMD EPYC).", "RPBE single point of a molecule in VASP, after a rough start in RPBE, 4 runs (2 to 6 atoms): 15 to 27 s each on 8 vCPUs (AMD EPYC).", "HSE06-D3(BJ) single point of a molecule in VASP, after a rough start in RPBE, 4 runs (2 to 6 atoms): 27 to 39 s each on 8 vCPUs (AMD EPYC).", "rev-vdW-DF2 single point in VASP, after a rough start in RPBE, 5 runs (158 to 169 atoms): 242 to 569 s each on 16 vCPUs (AMD EPYC, Intel Xeon).", "RPBE single point in VASP, after a rough start in RPBE, 5 runs (158 to 169 atoms): 228 to 516 s each on 16 vCPUs (AMD EPYC, Intel Xeon).", "HSE06-D3(BJ) single point in VASP, after a rough start in RPBE, 5 runs (158 to 169 atoms): 401 to 1,094 s each on 32 vCPUs (AMD EPYC, Intel Xeon).", "r²SCAN+rVV10 force constants by finite differences in VASP, 5 runs (158 to 169 atoms): 3,205 to 11,680 s each on 32 vCPUs (AMD EPYC, Intel Xeon).", "r²SCAN+rVV10 force constants by finite differences in VASP, 4 runs (2 to 6 atoms): 263 to 1,056 s each on 8 vCPUs (AMD EPYC)."]}